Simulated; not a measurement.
{"formula": "In4Sn3O12", "space_group": "P1", "property": "point defect", "of": {"defect": "F on O's site", "site": ["O", "1a", 0.0781, 0.5859, 0.9063]}, "method": {"name": "HSE06 supercell at one k-point, with the atoms held where r²SCAN left them after a search in PBEsol, and corrected for its size", "program": "VASP 6.6.1, with our DFT code for the band gap and the permittivities, and pydefect 0.10.1 for the correction", "known_error": "Twenty donors' levels were 0.13 eV from measured ones on average, but the eight deeper than 0.1 eV were 0.3 off and the worst 1.2."}, "notes": ["Only the nearest neighbours are listed, so longer bonds may be left out.", "The remaining notes are on the crystal's structure and ground state.", "The gap of an oxide of Zn, Cd, In or tetravalent Sn in r²SCAN is often half the real one."], "caution": "Some of these results are doubtful; see the notes after them.", "structure": {"cell": {"a": 6.184, "b": 6.242, "c": 6.273, "alpha": 99.47, "beta": 99.46, "gamma": 99.46}, "sites": [["In", "1a", 0, 0, 0], ["In", "1a", 0.0924, 0.5525, 0.2547], ["In", "1a", 0.5343, 0.2897, 0.18], ["In", "1a", 0.7058, 0.8153, 0.4666], ["Sn", "1a", 0.2558, 0.0831, 0.5444], ["Sn", "1a", 0.3968, 0.6902, 0.8627], ["Sn", "1a", 0.7922, 0.3746, 0.7243], ["O", "1a", 0.0781, 0.5859, 0.9063], ["O", "1a", 0.2159, 0.2647, 0.294], ["O", "1a", 0.3022, 0.7595, 0.5544], ["O", "1a", 0.3403, 0.0032, 0.9568], ["O", "1a", 0.4521, 0.373, 0.7511], ["O", "1a", 0.478, 0.6252, 0.1739], ["O", "1a", 0.574, 0.105, 0.4609], ["O", "1a", 0.7147, 0.7684, 0.8058], ["O", "1a", 0.8106, 0.2736, 0.0248], ["O", "1a", 0.8144, 0.4975, 0.4479], ["O", "1a", 0.9856, 0.1179, 0.6822], ["O", "1a", 0.9841, 0.8667, 0.2874]], "relaxed_in": "r²SCAN", "starting_structure": "a calculated one from the Materials Project"}, "values": {"host_band_gap_eV": 2.75, "stable_charges": [1, 0], "further_charges_may_be_stable": true, "transition_levels": [{"charges": "+1/0", "above_valence_band_eV": 2.75, "below_conduction_band_eV": 0.0, "kind": "shallow donor"}]}, "ground_state": {"method": "r²SCAN", "program": "our DFT code", "energy_above_hull_meV_per_atom": 40, "magnetic_order": "none"}, "notes_on_the_results": {"notes": ["Charges from +1 to −1 were calculated, in a supercell of 76 atoms whose images lie 9.5 Å apart. There, at one mean-value k-point, away from Γ, VASP relaxed ten defect structures with PBEsol, and then, with r²SCAN, the best at each charge that the defect held. A relaxation stops, often at its first step in the second functional, once it is predicted to gain under 4 meV more in the first or 8 meV in the second, and that gain is counted. One that runs out of steps may have up to 50 meV left. The size correction (after Kumagai and Oba) uses a static permittivity of 15.9 to 19.7 by axis. Of three sites it is on the one that is lowest at a charge of +1, by 0.01 and 0.06 eV in PBEsol. Its other charges were started only there, and on another site its levels may differ. Of the twelve sites that O has, only three were calculated.", "VASP then ran HSE06 on two of the defect's structures and on the perfect cell, with the atoms held. Those are the states that were stable in r²SCAN or might become so, and the hybrid hasn't tested any other charge. The valence-band top is the perfect cell's highest level, moved by r²SCAN's step from its k-point to the true top, and the gap of 2.7 eV is HSE06's by our DFT code. These values leave out spin–orbit coupling, which hardly changes the ground state's gap.", "As the Fermi level rises through the gap, the defect's charge goes from +1 to 0. (+1/0) is shallow: no deeper state of its electron was found, and a hydrogen-like model with a calculated band mass of 0.2 free-electron masses binds it by under 0.01 eV. No negative state was found to be stable in the gap.", "Counting from the valence-band top, the study from r²SCAN's energies, in the same gap, has (+1/0) shallow, under 0.01 eV from the conduction-band bottom by a hydrogen-like model.", "At a charge of +1, it has 2 Sn at 2.12 to 2.16 Å, 1 In at 2.43 Å and 1 O at 2.56 Å, where O had 2 Sn at 2.05 Å, 1 In at 2.22 Å and 1 O at 2.63 Å.", "In HSE06 some of the charge is in a band at a charge of 0, so that state is left out.", "At a charge of −1 the extra electrons spread widely from each of the search's usual starting structures that settled in PBEsol, whose conduction band lies too low. So four distorted starting structures were relaxed again at a k-point where that band lies 0.91 eV higher. None gave a settled structure with those electrons localised in the gap. A DX centre isn't ruled out.", "These further numbers aren't settled. A state at a charge of 0 isn't counted, since some of the charge is in a band. If it is counted, then by HSE06's own states, at +1 and 0, (+1/0) lies 0.85 eV inside the conduction band. The energy of so spread an electron depends on the cell. At its one k-point, the perfect crystal's lowest empty level lies 1.13 eV above the conduction-band bottom, and the electron gains up to 0.14 eV by exchange with itself.", "A shallow level's depth isn't the hybrid's own, since the model takes its mass and permittivity from the study in r²SCAN. HSE06 often makes so wide a gap too narrow, by a few tenths of an eV or, in the widest, by over 2 eV, so levels may lie further from one edge or both than is given, and one just inside the true gap may be missed.", "Another form of this crystal is 1 meV per atom lower, so this one may be unstable to a distortion that this supercell can't hold."]}, "run_times": {"this_property": ["Our DFT code, r²SCAN single point (19 atoms, 48 k-points): 17 s on 4 vCPUs (AMD EPYC).", "Our DFT code, HSE06 single point with band energies (19 atoms, 48 k-points, bands at 1 k-point): 2.6 min on 16 vCPUs (AMD EPYC).", "Our DFT code, r²SCAN single point with band energies (19 atoms, 100 k-points, bands at 4 k-points): 13 s on 16 vCPUs (AMD EPYC).", "Our DFT code, r²SCAN DFPT Γ-point phonons, permittivity and Born charges with their ground state (19 atoms, 75 k-points, further k-points of its own for the field's response): 5.1 min on 16 vCPUs (AMD EPYC).", "pydefect, finite-size charge corrections, 11 runs: 2 to 3 s each on 4 vCPUs, summing to 23 s.", "Its runs, timed or not, include those on the perfect crystal, and the semilocal search for the defect's structures."]}}